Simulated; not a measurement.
{"step": "Si(CH3)(OC(CH3)(CHC(CH3)(O)))* → SiOC(CH3)(CHC(CH3)(O))* + CH3*", "face": "Mo(110)", "about": "Part of a network of reactions for the thermal atomic layer deposition of Mo on itself. The slab was cut from the crystal at rev-vdW-DF2's lattice (a = 3.149 Å), and is 6.7 Å thick, with its lowest 50% of atoms held. In rev-vdW-DF2's tests of this slab with Cl, CO and an adatom, a finer k-mesh than the energies' moved an energy of adsorption by up to 0.03 eV (1.5%), a wider cell (where the site was the same) by 0.02 eV (0.8%), and more held layers by 0.02 eV (0.9%), where the percentages are of those energies' mean size. ", "method": "Plane-wave PAW DFT in our DFT code. rev-vdW-DF2 made the structures and vibrations, from starts that learned potentials proposed, and r²SCAN+rVV10, optB88-vdW and RPBE are single points on those structures. optB88-vdW is close kin to rev-vdW-DF2, so their agreement shows little, and RPBE has no dispersion, so it binds large fragments too weakly. A star marks what is adsorbed. Each fragment is alone in its cell on a clean face, where a film that grows is crowded and rough. Energies are electronic, with no zero-point energy unless they say so. The slab is Mo64, with its lowest 32 atoms held, in a cell of 1.12 nm² by 25 Å, with a dipole correction. Its k-mesh is 2×2 shifted for structures and 3×3 for energies, which are extrapolated from a Gaussian smearing of 0.2 eV. Each energy had a search for lower electronic states. rev-vdW-DF2's also tested for a magnet, and the other methods have spin only where it found one. Wavenumbers are with the slab held still, so by the reduced mass the stretch of a bond to one of its atoms is too low, by up to about half where that atom is much the lighter. Reactants and products are each at their lowest found, and apart, from runs that aren't among those timed here. Atoms count as bonded within 1.22 times the sum of their covalent radii plus 0.1 Å, and hollows of different stacking aren't told apart.", "search": "The learned potential PET-MAD began 18 scans and 40 guesses with the bonds half made, and refined the lowest, which it also tried at 24 other places. Another learned potential climbed from 32 copies of the lowest tops. DFT tried 3 of the lowest paths, and a lower one may exist. Moves between sites and conformers are taken to be faster than the step. One calculator jumped between all these structures, which is the likely cause of any warning on its trajectory's energy.", "known_errors": ["Against 15 barriers of small molecules on Ru, Rh, Ir and NiAl, derived from measurements (three are those of functionals that match molecular beams, one of them RPBE), the mean absolute error was 0.41 eV (46% of the mean size) in rev-vdW-DF2, 0.50 (55%) in r²SCAN+rVV10, 0.35 (39%) in optB88-vdW and 0.16 (18%) in RPBE. On average rev-vdW-DF2 put the 7 from the gas 0.56 eV (77%) too low, the 5 splittings on the surface 0.29 eV (31%) too low and the 3 recombinations 0.28 eV (22%) too high. In rev-vdW-DF2, 29 differences between them of over 0.2 eV (0.87 on average) were 58% off, and 86% had the right sign. So rev-vdW-DF2 missed our pass mark (0.2 eV and 25%, with differences under 50% off and 85% right in sign). RPBE met it. Trends between faces are barely tested. No measured case had a halogen, a precursor or a large ligand, or was on Mo or a silicide.", "A random 162 steps were searched again on PET-MAD alone, about three times as hard and from another seed. In rev-vdW-DF2 its top was over 0.1 eV lower (about 14% of a typical barrier) in 24, and that much higher in 11. Only 10 of the lower ones were converged saddles that lead to the products, and those were at most 0.5 eV lower.", "As a test of the program alone, VASP made r²SCAN+rVV10 single points on the same structures for 1099 steps of smaller fragments without spin. Its barriers differed from our DFT code's by a mean 0.004 eV (0.6% of their mean size), and by at most 0.03."], "outcome": "The top is a saddle that was converged on DFT's forces, with a negative curvature along its mode. DFT relaxations from its two sides gave the structures before and after it. Those could stop at 0.05 eV/Å, so either may be a shelf and no true minimum.", "top_above_the_reactants_eV": {"rev-vdW-DF2": 1.2, "r²SCAN+rVV10": 1.38, "optB88-vdW": 1.23, "RPBE": 1.51, "range": "0.31 eV, 23% of their mean size (0.18 eV without RPBE)"}, "reaction_energy_eV": {"rev-vdW-DF2": 0.22, "r²SCAN+rVV10": 0.21, "optB88-vdW": 0.36, "RPBE": 0.61, "range": "0.40 eV, 114% of their mean size (0.15 eV without RPBE)", "signs": "agree"}, "rates": {"about": "By transition-state theory, at kT/h over the highest in free energy of the top and the two sides, with no tunnelling, diffusion or count of equivalent paths. Where two fragments meet, a constant is per site, and is to be multiplied by both coverages. The adsorbate's atoms vibrate harmonically on a rigid slab, with imaginary modes and those under 50 cm⁻¹ raised to that, which understates the entropy of what is loosely bound.", "°C": [200, 300, 400], "forward": {"rev-vdW-DF2_zero_point_change_to_the_top_eV": -0.09, "rev-vdW-DF2_prefactor_over_the_top_at_300_°C_per_s": "3.1e+12", "log10_rate_constant_per_s": {"rev-vdW-DF2": [0.7, 2.8, 4.3], "r²SCAN+rVV10": [-1.2, 1.2, 2.9], "optB88-vdW": [0.3, 2.5, 4.0], "RPBE": [-2.7, 0.0, 1.9], "range": [3.4, 2.8, 2.4], "range_without_RPBE": [1.9, 1.6, 1.4]}}, "backward": {"rev-vdW-DF2_zero_point_change_to_the_top_eV": 0.03, "rev-vdW-DF2_prefactor_over_the_top_at_300_°C_per_s": "8.8e+12", "log10_rate_constant_per_s": {"rev-vdW-DF2": [2.2, 4.1, 5.4], "r²SCAN+rVV10": [0.2, 2.4, 4.0], "optB88-vdW": [3.3, 5.0, 6.2], "RPBE": [3.0, 4.7, 6.0], "range": [3.1, 2.6, 2.2], "range_without_RPBE": [3.1, 2.6, 2.2]}}}, "in_rev-vdW-DF2": {"apart": {"Si(CH3)(OC(CH3)(CHC(CH3)(O)))*": "Si to 4 Mo; O to 2 Mo (×2); C to 1 Mo (×2); C to 2 Mo", "CH3*": "C to 3 Mo", "SiOC(CH3)(CHC(CH3)(O))*": "C to 2 Mo (×3); O to 3 Mo; O to 2 Mo; Si to 3 Mo"}, "along_the_path": {"before": {"eV_against_the_top_on_the_structures_mesh": -0.53, "parting_C1–Si5_Å": 1.91, "bonded": "C to 1 Mo (×3); H to 1 Mo; Si to 3 Mo; O to 2 Mo (×2); C to 2 Mo"}, "top": {"eV_against_the_top_on_the_structures_mesh": 0.0, "parting_C1–Si5_Å": 2.25, "bonded": "C to 1 Mo (×3); H to 1 Mo; Si to 3 Mo; O to 2 Mo (×2); C to 2 Mo"}, "after": {"eV_against_the_top_on_the_structures_mesh": -0.46, "parting_C1–Si5_Å": 3.1, "bonded": "C to 2 Mo (×2); H to 1 Mo; Si to 3 Mo; O to 2 Mo (×2); C to 1 Mo (×2)"}}, "at_the_top": {"bonds_to_the_slab_Å": {"C1–Mo(s)": [2.4], "H3–Mo(s)": [2.09], "Si5–Mo(s)": [2.6, 2.62, 2.8], "O6–Mo(s)": [2.16, 2.24], "C7–Mo(s)": [2.25], "C12–Mo(s)": [2.44, 2.51], "C14–Mo(s)": [2.22], "O19–Mo(s)": [2.13, 2.17]}, "own_bonds_Å": {"C1–H3": 1.16, "C1–Si5": 2.25, "Si5–O6": 1.96, "O6–C7": 1.47, "C7–C8": 1.51, "C7–C12": 1.48, "C12–C14": 1.47, "C14–C15": 1.51, "C14–O19": 1.41}, "bader_charge_e": -1.88, "bader_charges_e": {"C1": -0.51, "Si5": 0.53, "O6": -1.21, "C7": 0.16, "C8": 0.03, "C12": -0.25, "C14": 0.3, "C15": 0.04, "O19": -1.08}, "work_function_eV": {"clean": 4.84, "with_it": 4.11}, "d_band_centre_of_the_bonded_atoms_when_clean_eV": -0.21, "largest_move_of_a_slab_atom_Å": 0.17, "wavenumbers_cm-1": "347i 109 120 129 140 148 163 181 199 204 226 239 244 254 273 304 358 365 387 404 456 493 537 622 628 695 705 763 840 888 969 996 1009 1032 1099 1157 1195 1196 1286 1340 1346 1348 1374 1405 1415 1423 1425 2264 2890 2899 2927 2948 2970 3002 3012 3019 3031", "structure_Å": "C1 0.00 0.00 2.25; H2 -0.95 -0.03 2.80; H3 0.08 1.11 1.91; H4 0.84 0.00 2.96; Si5 0.01 -2.25 2.12; O6 -1.91 -2.21 1.72; C7 -3.18 -2.85 2.07; C8 -3.02 -3.79 3.23; H9 -3.97 -4.32 3.42; H10 -2.73 -3.25 4.15; H11 -2.25 -4.55 3.01; C12 -4.31 -1.89 2.14; H13 -5.14 -2.28 2.75; C14 -4.33 -0.42 2.09; C15 -5.05 0.33 3.19; H16 -5.22 1.38 2.89; H17 -4.44 0.32 4.11; H18 -6.02 -0.13 3.40; O19 -3.15 0.22 1.66; Mo(s) 0.43 -0.77 0.01; Mo(s) -0.52 1.77 0.02; Mo(s) -1.40 -3.41 -0.01; Mo(s) 1.25 -3.39 0.11; Mo(s) -2.29 -0.81 0.01; Mo(s) -4.16 -3.39 0.13; Mo(s) -5.21 -0.87 0.11; Mo(s) -3.33 1.71 0.09"}}, "run_times": ["a search for a fragment's poses with the learned potential PET-MAD (83 atoms): 494 s on 16 vCPUs (AMD EPYC).", "a search for a step's saddles with the learned potential PET-MAD (83 atoms): 1,234 s on 16 vCPUs (AMD EPYC).", "rev-vdW-DF2 search for a saddle and its ends in our DFT code, with the learned potential PET-MAD choosing the steps, 2 runs (83 atoms): 888 to 1,251 s each on 16 vCPUs (AMD EPYC, Intel Xeon).", "rev-vdW-DF2 relaxation of a slab in our DFT code (64 atoms): 29 s on 16 vCPUs (AMD EPYC).", "rev-vdW-DF2 single point on a slab in our DFT code, with a search for lower electronic states, 3 runs (64 to 83 atoms): 20 to 300 s each on 16 vCPUs (AMD EPYC).", "r²SCAN+rVV10 single point on a slab in our DFT code, with a search for lower electronic states, 2 runs (64 to 83 atoms): 166 to 464 s each on 16 vCPUs (AMD EPYC, Intel Xeon).", "optB88-vdW single point on a slab in our DFT code, with a search for lower electronic states, 2 runs (64 to 83 atoms): 41 to 174 s each on 16 vCPUs (AMD EPYC, Intel Xeon).", "RPBE single point on a slab in our DFT code, with a search for lower electronic states, 2 runs (64 to 83 atoms): 45 to 48 s each on 16 vCPUs (AMD EPYC).", "searches for saddles and their ends with a learned potential, and not DFT (83 atoms): 30 s on one shared H100.", "rev-vdW-DF2 force constants of an adsorbate by finite differences in our DFT code, 4 runs (83 atoms): 445 to 1,687 s each on 16 vCPUs (AMD EPYC, Intel Xeon)."]}